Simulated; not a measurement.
{"formula": "KTbP2O7·2H2O", "space_group": "P2_1/c", "property": "effective masses", "method": {"name": "r²SCAN without spin–orbit coupling or phonons, as the bare bands' conductivity masses, averaged over each edge's carriers at 300 K", "program": "Our DFT code and BoltzTraP2 26.3.1"}, "notes": ["A carrier's mass is the harmonic mean over directions.", "The distance to the next band is the least at one k-point, among the states within 0.1 eV of the edge.", "A density-of-states mass gives the effective density of states at 300 K, and can lie under the conductivity mass where a band isn't parabolic.", "Real 4f levels, which are left out, can lie within the gap, and then take the place of a band edge.", "Values are capped at 50 mₑ. A heavier mass is only rough, and the interpolation's noise can make it far too light.", "Coordinates of k are in the reciprocal axes of the conventional cell.", "The remaining notes are on the crystal's structure and ground state.", "Tb is calculated as trivalent, with its 4f electrons held in the core, so their moment and levels are left out. Its PAW file is pslibrary's, regenerated with an added f projector that was set by agreement with VASP.", "Tb's filled 4f level can really lie above the anions' bands, and narrow the gap greatly.", "The gap in r²SCAN is usually too narrow, unless a real 4f level lies inside it."], "caution": "Some of these results are doubtful; see the notes after them.", "structure": {"cell": {"a": 7.731, "b": 10.483, "c": 10.142, "beta": 92.96}, "sites": [["K", "4e", 0.2481, 0.2198, 0.3493], ["Tb", "4e", 0.2487, 0.6194, 0.1692], ["H", "4e", 0.0361, 0.1904, 0.0403], ["H", "4e", 0.2106, 0.494, 0.4547], ["H", "4e", 0.0769, 0.0764, 0.1314], ["H", "4e", 0.3443, -0.1082, 0.958], ["P", "4e", 0.1056, 0.605, 0.8335], ["P", "4e", 0.4671, 0.6519, 0.8755], ["O", "4e", -0.0052, 0.5122, 0.2131], ["O", "4e", 0.085, 0.7142, 0.7358], ["O", "4e", 0.0746, 0.6458, 0.9742], ["O", "4e", 0.1226, 0.124, 0.058], ["O", "4e", 0.2758, 0.5524, 0.4001], ["O", "4e", 0.3063, 0.5569, 0.8327], ["O", "4e", 0.3704, 0.0731, 0.6357], ["O", "4e", 0.4376, 0.694, 0.0159], ["O", "4e", 0.4576, 0.7375, 0.2796]], "relaxed_in": "r²SCAN", "starting_structure": "a calculated one from the Materials Project"}, "values": {"electron_mass_mₑ": 0.56, "electron_masses_by_direction_mₑ": {"at 3° from the normal to the ab plane": 0.55, "at 3° from a": 0.56, "along b": 0.57}, "electron_density_of_states_mass_mₑ": 0.55, "effective_density_of_conduction_states_at_300_K_per_cm3": 1e+19, "conduction_bottom_at": "Γ", "distance_to_the_next_conduction_band_eV": 1.01, "hole_mass_mₑ": 25, "hole_masses_by_direction_mₑ": {"normal to the ab plane": 17, "along b": 21, "along a": "over 50"}, "hole_density_of_states_mass_mₑ": 13, "effective_density_of_valence_states_at_300_K_per_cm3": 1.2e+21, "valence_top_at": "zone-boundary point k = (0.5, 0, 0)", "distance_to_the_next_valence_band_eV": 0.0}, "ground_state": {"method": "r²SCAN", "program": "our DFT code", "energy_above_hull_meV_per_atom": 22, "magnetic_order_without_4f_moments": "none"}, "notes_on_the_results": {"notes": ["The valence band comes within 0.02 eV of its top at Γ too.", "Holes, whose edge lies at the zone-boundary point k = (0.5, 0, 0): 17.3 mₑ normal to the ab plane, 21.4 along b and 60 along a, with a harmonic mean of 24.7. Their band comes within 0.02 eV of that edge at Γ, where the gap counts as direct. Their density-of-states mass, with all bands and valleys, is 13.3 mₑ. At the edge's own wavevector, the next band lies 0.06 eV lower. Among the states within 0.1 eV of the edge, that vertical distance falls to zero."], "on_the_method": {"known_error": "We have no test on bands as narrow as its holes', whose masses depend strongly on the functional, and whose real carriers often hop as small polarons."}}, "run_times": {"this_property": ["Our DFT code, r²SCAN single point with band energies, 6 runs (68 atoms, 12 k-points): from 10 s (bands at 1 k-point) to 4.5 min (bands at 320 k-points) on 16 vCPUs (AMD EPYC), summing to 9.6 min.", "BoltzTraP2, band interpolation and Boltzmann transport (68 atoms, 9 bands, 330 irreducible k-points): 4 s on 4 vCPUs (AMD EPYC).", "Together these used 2.6 vCPU-hours."]}}